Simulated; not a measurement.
{"formula": "Bi3FeMo2O12", "space_group": "C2/c", "property": "band gap and magnetic moments under pressure", "method": {"name": "r²SCAN+U (U = 2.5 eV on Fe and 2.7 eV on Mo), from cells of slightly less and more volume with the shape and atoms relaxed, at 0 K", "program": "dft", "known_error": "In our tests of r²SCAN on nine mostly stiff crystals without moments, the gap's dE/d ln V was on average 1.0 eV from the measured one and its dE/dP 7 meV per GPa, though a soft crystal's error per GPa can be many times that, and those tests say nothing of a magnet's slopes."}, "notes": ["The slopes leave out spin–orbit coupling, which can change them.", "The remaining notes are on the crystal's structure and ground state.", "In our tests on oxides, the gap in r²SCAN with a U missed measured ones by 0.5 eV on average, and was about as often too wide as too narrow.", "With spin–orbit coupling a gap in r²SCAN+U is usually too narrow, so it needn't be nearer the real one than the gap without.", "r²SCAN+U can choose the wrong magnetic order, or give one to a crystal that really has none."], "caution": "Some of these results are doubtful; see the notes after them.", "structure": {"cell": {"a": 16.95, "b": 11.656, "c": 5.283, "beta": 107.41}, "sites": [["Bi", "4e", 0, 0.1537, 0.25], ["Bi", "8f", 0.1515, 0.3873, 0.4071], ["Fe", "4e", 0, 0.6198, 0.25], ["Mo", "8f", 0.1684, 0.1275, 0.924], ["O", "8f", 0.0497, 0.2953, 0.5277], ["O", "8f", 0.0876, 0.4583, 0.0056], ["O", "8f", 0.092, 0.0464, 0.6963], ["O", "8f", 0.1153, 0.2089, 0.1178], ["O", "8f", 0.2171, 0.2123, 0.74], ["O", "8f", 0.2464, 0.0415, 0.1423]], "relaxed_in": "r²SCAN+U (U = 2.5 eV on Fe and 2.7 eV on Mo)", "starting_structure": "a calculated one from the Materials Project"}, "values": {"gap_slope_with_pressure_meV_per_GPa": null, "gap_slope_with_log_volume_eV": null, "least_direct_gap_slope_with_log_volume_eV": null, "log_moment_slope_with_log_volume": 0.02, "hydrostatic_bulk_modulus_GPa": 80.0}, "ground_state": {"method": "r²SCAN+U", "program": "dft", "energy_above_hull_meV_per_atom": 0, "band_gap_eV": 2.74, "band_gap_with_spin_orbit_eV": 2.61, "magnetic_order": "antiferromagnetic"}, "notes_on_the_results": {"notes": ["With 2% less and more volume (steps of 0.02 in ln V), and the shape and atoms relaxed, in the same magnetic order, the pressure changes by +1.73 and −1.47 GPa, which is a bulk modulus of 80.0 GPa. Each 1% of volume changes a by 0.25%, b by 0.49% and c by 0.25%, and the angles too.", "The r²SCAN+U gap changes by −41 meV when squeezed and by +20 meV when stretched. Those make no single slope. The squeezed side alone gives a dE/d ln V of 2.07 eV and the stretched side 1.02, and neither counts as a result.", "The least direct gap is given no slope, since the cell folds the bands of a smaller one.", "The integral of the spin density's size, which is 0.28 μB per atom, changes by −0.05% when squeezed and by +0.04% when stretched, so d ln m/d ln V is 0.02.", "The remaining notes are on the crystal's structure and ground state.", "The ground state's band edges weren't searched for again with spin–orbit coupling, so its gap with that may be too wide."]}, "run_times": {"this_property": ["r²SCAN+U relaxation in a fixed cell, 9 runs (72 atoms, 48 k-points, spin-polarised): from 6.2 min (4 steps) to 10 min (7 steps) on 16 vCPUs (AMD EPYC), summing to 77 min.", "r²SCAN+U single point with band energies, 3 runs (72 atoms, 48 k-points, bands at 73 k-points, spin-polarised): 4.4 to 4.6 min each on 16 vCPUs (AMD EPYC), summing to 14 min.", "Together these used 24 vCPU-hours."]}}